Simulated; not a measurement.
{"formula": "CaZrN2", "space_group": "R-3m", "property": "refractive index and optical absorption", "method": {"name": "r²SCAN by independent particles, moved to HSE06's gap, without excitons, local fields, phonons or spin–orbit coupling", "program": "dft", "known_error": "In our tests on 54 crystals with direct gaps over 1.2 eV, it missed the refractive index measured below the gap by 3% on average, while Abbe numbers were about a quarter too high, and absorption near the edge was often only half the measured."}, "notes": ["The onsets share the error of HSE06's gap. In our tests on 150 semiconductors to which it gave 1 to 4 eV, HSE06 missed the measured gap by 0.3 eV on average, and was up to about 1 eV too narrow in ionic ones.", "Coordinates of k are in the reciprocal axes of the conventional cell."], "structure": {"cell": {"a": 3.31, "c": 16.788}, "sites": [["Ca", "3a", 0, 0, 0], ["Zr", "3b", 0, 0, 0.5], ["N", "6c", 0, 0, 0.2383]], "relaxed_in": "r²SCAN", "starting_structure": "a calculated one from the Materials Project"}, "values": {"refractive_index_at_long_wavelengths": 2.78, "electronic_permittivity": 7.72, "refractive_index_at_589_nm": 3.39, "refractive_index_at_589_nm_by_polarisation": {"across c": 3.46, "along c": 3.23}, "birefringence_at_long_wavelengths": 0.164, "birefringence_at_589_nm": 0.235, "abbe_number": null, "onset_of_direct_absorption_at_1_per_μm_eV": 2.13, "onset_above_band_gap_eV": 0.73, "onset_of_direct_absorption_at_10_per_μm_eV": 2.27, "direct_absorption_at_589_nm_per_μm": 0, "efficiency_of_an_ideal_solar_cell_0.5_μm_thick_by_direct_absorption_percent": 11.6}, "ground_state": {"method": "r²SCAN", "program": "dft", "energy_above_hull_meV_per_atom": 0, "magnetic_order": "none"}, "notes_on_the_results": {"notes": ["Every transition is moved up by 0.66 eV, which makes the least direct gap 2.13 eV, as in HSE06. The band gap in HSE06 is 1.40 eV, and without phonons nothing is absorbed between the two.", "The transition across r²SCAN's least direct gap, at the zone-boundary point k = (0, 0.5, 1), is allowed: its Kane energy 2|p|²/m is 1.80 eV, as a mean over polarisations (2.7 across c and 0.00 along c). Another strong transition lies only 0.03 eV higher, and isn't counted.", "The polarisations' onsets lie close together: their spread, from where one reaches 1 per μm to where all do, is 0.02 eV.", "Up to 9 eV, the mean ε₂, smoothed, has peaks of 7.2 at 4.4 eV and 10 at 8.3 eV.", "The mean index rises by 0.1733 from 656 to 486 nm, for an Abbe number of 13.9, which doesn't count, since the crystal absorbs at or near those wavelengths.", "Sunlight (AM1.5G) offers 32.9 mA/cm² above the band gap of 1.40 eV, of which a film 500 nm thick on a mirror, with no reflection at its front, absorbs 11.7 by direct transitions. With only the radiative loss of a perfect absorber with that gap, a film's efficiency would be 11.6%. With so indirect a gap a real film also absorbs with a phonon's help, as silicon does, and could be far more efficient.", "The remaining notes are on the crystal's structure and ground state.", "At its size, the gap in r²SCAN is typically 20 to 40% too narrow, by our tests, and can be under half the real one."]}, "run_times": {"this_property": ["HSE06 single point with band energies (4 atoms, 256 k-points, bands at 1 k-point): 9 s on 16 vCPUs (AMD EPYC).", "r²SCAN single point with independent-particle optics, 2 runs (4 atoms, 784 k-points): 7 s (1 k-point for the optics, 16 empty bands) and 73 s (23 empty bands) on 4 vCPUs (AMD EPYC).", "Together these used 7.7 vCPU-minutes."]}}